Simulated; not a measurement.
{"formula": "SrTiO3", "space_group": "P4mm", "property": "dielectric response", "method": {"name": "r²SCAN perturbation theory, at 0 K", "program": "dft", "known_error": "In our tests against measurements, in r²SCAN, electronic permittivities over 5, in transition metals' compounds, were typically 16% too high (12 crystals)."}, "notes": ["The indices and the reflectance, at normal incidence, hold well below the gap and above the vibrations, and the polarisability is by Clausius and Mossotti's relation. A single permittivity is a mean over directions, and the single index and the reflectance follow from the mean electronic permittivity. The principal indices are listed lowest first, and the birefringence is their spread.", "Tensors have x along a and y in the plane of a and b, and a Born tensor is that of the atom at its site's listed position, with a row for each direction of the field. An element's sites are numbered in the structure's order.", "The listed frequencies are harmonic, at Γ and transverse, with each degenerate set given once, and a negative one is imaginary. Stability away from Γ wasn't calculated.", "The remaining notes are on the crystal's structure and ground state.", "The gap in r²SCAN is typically 20 to 30% too narrow, by our tests."], "caution": "Some of these results are doubtful; see the notes after them.", "structure": {"cell": {"a": 3.904, "c": 3.922}, "sites": [["Sr", "1a", 0, 0, 0], ["Ti", "1b", 0.5, 0.5, 0.4965], ["O", "1b", 0.5, 0.5, 0.0161], ["O", "2c", 0.5, 0, 0.516]], "relaxed_in": "r²SCAN", "starting_structure": "a calculated one from the Open Quantum Materials Database"}, "values": {"static_permittivity": null, "electronic_permittivity": 5.53, "ionic_permittivity": null, "refractive_index": 2.35, "principal_refractive_indices": [2.326, 2.364, 2.364], "birefringence": 0.038, "reflectance_below_the_gap": 0.163, "electronic_polarisability_Å3_per_formula_unit": 8.58, "static_permittivity_tensor": null, "electronic_permittivity_tensor": [[5.59, 0, 0], [0, 5.59, 0], [0, 0, 5.41]], "born_charges_e": [{"site": "Sr", "mean": 2.52, "tensor": [[2.51, 0, 0], [0, 2.51, 0], [0, 0, 2.53]]}, {"site": "Ti", "mean": 6.94, "tensor": [[7.06, 0, 0], [0, 7.06, 0], [0, 0, 6.71]]}, {"site": "O1", "mean": -3.09, "tensor": [[-1.95, 0, 0], [0, -1.95, 0], [0, 0, -5.38]]}, {"site": "O2", "mean": -3.18, "tensor": [[-1.99, 0, 0], [0, -5.64, 0], [0, 0, -1.93]]}], "infrared_active_frequencies_cm-1": [-51, 124, 163, 199, 253, 536, 549], "permittivity_that_each_adds": null, "other_optical_frequencies_cm-1": [253], "highest_polar_longitudinal_frequency_cm-1": 781}, "measured": ["The measured highest infrared-active phonon that isn't an LO mode is 546 cm⁻¹, at room temperature, by infrared reflectivity, on a bulk crystal, for the crystal whose published structure has space group Pm-3m (Xu et al., Nature Communications, 2024).", "The measured static permittivity is 316.3, at room temperature, by microwave cavity resonance, on a single crystal, for the crystal whose published structure has space group Pm-3m (Zhao et al., arXiv:2008.07088, 2020).", "The measured electronic permittivity is 5.1, for light of 0.9 eV, at 300 K, by ellipsometry, on a single crystal, for the crystal whose published structure has space group Pm-3m (Rössle et al., arXiv:1309.1245, 2013).", "The measured refractive index is 2.264, for light of 2,000 nm, by minimum deviation in a prism, on a single crystal, for the crystal whose published structure has space group Pm-3m (Bond, Journal of Applied Physics, 1965).", "A measured frequency includes anharmonicity, which a harmonic one leaves out, and a mode that the measurement doesn't see can lie higher.", "A static permittivity can change greatly with temperature where a phonon is soft.", "An index that is measured with visible or near-infrared light lies above its long-wavelength limit, and the more so the nearer the light is to the gap.", "Measured on SrTiO3 (perovskite, Pm-3m): electronic permittivity 5.2.", "Measured on SrTiO3 (Pm-3m): electronic permittivity 6.2 (square of refractive index).", "Measured on SrTiO3 (cubic perovskite, Pm-3m): highest zone-centre phonon 546 cm⁻¹ (earlier experimental reports).", "Measured on SrTiO3 (cubic perovskite, Pm-3m): highest zone-centre phonon 546.1 cm⁻¹ (single crystal, 300 K, FTIR reflectivity).", "Measured on SrTiO3 (Pm-3m): refractive index 2.49 (average index, visible).", "Measured on SrTiO3 (cubic perovskite, Pm-3m): refractive index 2.38 (single crystal, n0).", "Measured on SrTiO3 (phase not stated): size of the birefringence 0.0024 (single crystal, fully 18O-substituted, approximate low-temperature maximum, under 1.40 kV/cm along [110], rotating analyzer)."], "ground_state": {"method": "r²SCAN", "program": "dft", "energy_above_hull_meV_per_atom": 0, "magnetic_order": "none"}, "notes_on_the_results": {"notes": ["The static permittivity is too unsure to count as a result. A polar vibration, at 51i cm⁻¹, is too near zero to tell whether the crystal would distort, since for such a vibration a real frequency under 55 cm⁻¹ can't be told from an imaginary one. From the electrons and the real vibrations alone, the static permittivity would be 9.10 in the plane of a and b and 109 along c, with a mean of 42.3.", "The lowest optical vibration's kinetic energy is 69% O and 25% Ti, and the highest one's 100% O.", "By site, the lowest vibration's kinetic energy is 48% O2, 25% Ti and 21% O1."]}, "run_times": {"this_property": ["r²SCAN DFPT Γ-point phonons, permittivity and Born charges with their ground state (5 atoms, 250 k-points, 250-point k-mesh for the density and further k-points of its own for the field's response): 21 s on 4 vCPUs (AMD EPYC)."]}}